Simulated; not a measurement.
{"formula": "Cu3TaS4", "space_group": "Pmn2_1", "property": "band gap", "method": {"name": "HSE06, without phonons or spin–orbit coupling, but for the values that name the coupling", "program": "dft", "known_error": "In our tests on nine compounds of Cu with an early transition metal, HSE06 was usually too wide, by 0.3 eV on average, and in two such oxides of Ag it was within 0.25."}, "notes": ["The change that spin–orbit coupling makes to the gap is from HSE06 made self-consistent with it.", "Coordinates of k are in the reciprocal axes of the conventional cell."], "values": {"band_gap_eV": 1.82, "gap_type": "indirect", "valence_top_at": "zone-boundary point k = (0, 0.5, 0)", "conduction_bottom_at": "zone-boundary point k = (0.5, 0.5, 0.5)", "least_direct_gap_eV": 1.92, "least_direct_gap_at": "zone-boundary point k = (0, 0.5, 0)", "band_gap_with_spin_orbit_eV": 1.79, "least_direct_gap_with_spin_orbit_eV": 1.87}, "measured": ["Measured on TaCu3S4 (P-43m): band gap 2.83 eV (powder, optical spectroscopy).", "Measured on Cu3TaS4 (sulvanite, P-43m): band gap 2.75 eV."], "structure": {"cell": {"a": 7.445, "b": 6.459, "c": 6.243}, "sites": [["Cu", "2a", 0, 0.1619, 0], ["Cu", "4b", 0.249, 0.3304, 0.4981], ["Ta", "2a", 0, 0.8297, 0.5091], ["S", "2a", 0, 0.1644, 0.6342], ["S", "2a", 0, 0.8295, 0.1412], ["S", "4b", 0.2462, 0.3377, 0.132]], "relaxed_in": "r²SCAN", "starting_structure": "a calculated one from the Alexandria database"}, "ground_state": {"method": "r²SCAN", "program": "dft", "energy_above_hull_meV_per_atom": 64, "band_gap_eV": 1.09, "band_gap_with_spin_orbit_eV": 1.06, "magnetic_order": "none"}, "notes_on_the_results": {"notes": ["The remaining notes are on the crystal's structure and ground state.", "The crystal lies 64 meV per atom above another structure of this formula, one from the Materials Project in space group P-43m."]}, "run_times": {"this_property": ["HSE06 single point with band energies, 2 runs (16 atoms): 26 s (3×3×3 k-mesh, bands at 3 k-points) and 74 s (54 k-points, bands at 9 k-points) on 16 vCPUs (Intel Xeon).", "HSE06+SOC single point with band energies (16 atoms, 3×3×3 k-mesh, bands at 3 k-points): 4.8 min on 32 vCPUs (Intel Xeon).", "Together these used 3.0 vCPU-hours."]}}